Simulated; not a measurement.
{"formula": "Y5Ir4Cu", "space_group": "P4/mmm", "property": "optical response and colour of a metal", "method": {"name": "r²SCAN", "program": "dft", "known_error": "In our tests on 21 metals, its reflectance near 633 nm missed the measured one by 4 percentage points in the median, but by 19 to 28 in copper, TiN and AuAl₂, and in an earlier test by 38 in VN."}, "notes": ["The spectrum is that of independent particles, without local fields or spin–orbit coupling. The free electrons' damping isn't calculated, but taken as 0.1 eV. The transitions between bands are smeared by 0.1 eV, and their lifetimes, which would smooth peaks and dips, are left out.", "A reflectance is a flat surface's at normal incidence, and the colour is that of its mirror reflection in daylight. They and ε are means over polarisations. The film is free-standing and has that mean ε, and the sunlight is AM1.5G. The sphere is far smaller than the wavelength, and a value for a range is a mean over photon energy. The dip is the lowest clear local minimum from 390 to 750 nm, and its place is only rough.", "These are the figures of the magnetic order that is given, and can change much with that order. The plasma energy and colour can be far off if the moments are false.", "The lowest plasmon is taken as the first energy at which ε₁ rises through zero with an ε₂ under 2, or under 5 if that zero is sharp. The strongest peak of energy loss can lie far higher. Over 8 eV ε₁ often grazes zero, so the plasmon can be many eV wide, and another zero could have counted. Its energy hasn't been tested against measurement."], "caution": "The crystal's structure or ground state is in some doubt; see the notes after the results.", "structure": {"cell": {"a": 3.399, "c": 17.459}, "sites": [["Y", "1a", 0, 0, 0], ["Y", "2g", 0, 0, 0.1978], ["Y", "2g", 0, 0, 0.3949], ["Ir", "2h", 0.5, 0.5, 0.0993], ["Ir", "2h", 0.5, 0.5, 0.2989], ["Cu", "1d", 0.5, 0.5, 0.5]], "relaxed_in": "r²SCAN", "starting_structure": "a calculated one from the Alexandria database"}, "values": {"unscreened_plasma_energy_of_free_electrons_eV": 3.76, "polarisation_of_plasmon_and_onset": "none, as they are those of the mean ε", "lowest_plasmon_eV": 11.2, "interband_onset_eV": null, "reflectance_percent": {"450 nm": 34, "550 nm": 51, "633 nm": 66, "650 nm": 67}, "permittivity_at_633_nm": {"ε1": -9.3, "ε2": 9.6}, "dip_in_reflectance": {"wavelength_nm": 410, "reflectance_percent": 32}, "interband_ε2": {"0.5 eV": 84, "0.75 eV": 63, "1 eV": 51, "1.25 eV": 33, "1.5 eV": 20, "2 eV": 8.8, "3 eV": 7.7, "5 eV": 13}, "plasmonic_quality_−ε1/ε2_at_633_nm": 0.98, "colour_CIELAB": {"L*": 77, "a*": 8, "b*": 20, "C*": 22}, "sunlight_absorbed_by_an_opaque_piece_percent": 37, "daylight_through_a_10_nm_film_percent": 47, "width_of_hyperbolic_range_eV": 0.0, "absorption_of_a_small_sphere_in_water_um2_per_um3": {"400 to 700 nm": 25, "700 to 1350 nm": 4.2}, "mean_interband_ε2_from_800_to_2500_nm": 47}, "ground_state": {"method": "r²SCAN", "program": "dft", "energy_above_hull_meV_per_atom": 30, "magnetic_order": "antiferromagnetic", "kind_of_order_is_decided_in_this_method": false}, "notes_on_the_results": {"notes": ["The free electrons' plasma energy is 3.76 eV (3.8 across c and 3.7 along c). The mean ε₁ first rises through zero at 2.48 eV, but with an ε₂ of 6.6 that is too damped to count as a plasmon. The lowest zero that is sharp, or has little loss, is the plasmon at 11.20 eV.", "Up to 8 eV, the mean ε₂ of the transitions between bands has a local peak of 14 at 4.7 eV. It is already over 1 at 0.3 eV, the lowest energy that is looked at, so no onset is given. A clear window, in which it stays under 1 just above the plasmon, is looked for only where the plasmon lies under 5 eV.", "At 633 nm, by axis, ε is −6.8 + 8.4i across c and −15 + 12i along c. Depending on the polarisation, it reflects 61% across c and 74% along c, a contrast of 13 points.", "Between 0.5 and 5 eV, a small sphere of it in water absorbs with its most prominent peak at 2.36 eV, where its cross-section for each volume is 37 μm² per μm³ and ε is −3.3 + 5.7i for the polarisation that absorbs most. The sphere's plasmon needs ε₁ near −3.5 and a small ε₂.", "From 0.51 eV to 0.96 eV, ε₁ is negative for one polarisation and positive for another, and that is the widest of several such stretches. But to count as hyperbolic it has to be larger in size than ε₂ in both, and no such range is 0.05 eV wide. Within that stretch it comes nearest at 0.64 eV, where ε is −62 + 81i across c and 33 + 43i along c.", "The remaining notes are on the crystal's structure and ground state.", "The magnetic order is undecided, since the lowest states are too close to rank with confidence. DFT often gives a metal weak moments that the real one lacks, so this one's may not be real."]}, "run_times": {"this_property": ["r²SCAN single point with independent-particle optics (10 atoms, 400 k-points, 177 bands, k·p interpolation between the k-points, spin-polarised): 7.6 min on 4 vCPUs (Intel Xeon)."]}}